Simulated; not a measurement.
{"formula": "ZnAl2Se4", "space_group": "I-4", "property": "point defect", "of": {"defect": "Al on Zn's site"}, "method": {"name": "HSE06 supercell at one k-point, with the atoms held where r²SCAN left them after a search in PBEsol, and corrected for its size", "program": "VASP 6.6.1, with our DFT code for the band gap and the permittivities, and pydefect 0.10.1 for the correction"}, "notes": ["Charges from +1 to −1 were calculated, in a supercell of 56 atoms whose images lie 11.1 Å apart. There, at one mean-value k-point, away from Γ, VASP relaxed eleven defect structures with PBEsol, and then, with r²SCAN, the best at each charge that the defect held. A relaxation stops, often at its first step in the second functional, once it is predicted to gain under 4 meV more in the first or 8 meV in the second, and that gain is counted. One that runs out of steps may have up to 50 meV left. The size correction (after Kumagai and Oba) uses a static permittivity of 8.3 to 8.4 by axis.", "Only the nearest neighbours are listed, so longer bonds may be left out.", "The remaining notes are on the crystal's structure and ground state.", "The gap in r²SCAN is typically 20 to 30% too narrow, by our tests."], "caution": "Some of these results are doubtful; see the notes after them.", "values": {"host_band_gap_eV": 3.3, "stable_charges": [1, -1], "transition_levels": [{"charges": "+1/-1", "above_valence_band_eV": 3.13, "below_conduction_band_eV": 0.17}]}, "structure": {"cell": {"a": 5.571, "c": 10.909}, "sites": [["Zn", "2a", 0, 0, 0], ["Al", "2b", 0, 0, 0.5], ["Al", "2c", 0, 0.5, 0.25], ["Se", "8g", 0.2385, 0.2511, 0.6313]], "relaxed_in": "r²SCAN", "starting_structure": "a measured one from the Crystallography Open Database"}, "ground_state": {"method": "r²SCAN", "program": "our DFT code", "energy_above_hull_meV_per_atom": 0, "magnetic_order": "none"}, "notes_on_the_results": {"notes": ["VASP then ran HSE06 on four of the defect's structures and on the perfect cell, with the atoms held. Those are the states that were stable in r²SCAN or might become so, and the hybrid hasn't tested any other charge. The valence-band top is the perfect cell's highest level, moved by r²SCAN's step from its k-point to the true top, and the gap of 3.3 eV is HSE06's by our DFT code.", "As the Fermi level rises through the gap, the defect's charge goes from +1 to −1. (+1/−1) lies 3.13 eV above the valence-band top and 0.17 eV below the conduction-band bottom. It takes more than one electron at once (negative U), and there the charge 0 lies 0.13 eV higher by a hydrogen-like estimate.", "Counting from the valence-band top, the study from r²SCAN's energies, in the same gap, has (+1/−1) at 3.09 eV.", "At a charge of +1, it has 4 Se at 2.42 Å, where Zn had 4 Se at 2.47 Å. At a charge of −1, it has 3 Se at 2.45 to 2.50 Å and 2 Al at 2.69 to 2.77 Å, where Zn had 4 Se at 2.47 Å (of which 1 Se is now 3.55 Å away), and lies 1.2 Å off the site.", "HSE06 often makes so wide a gap too narrow, by a few tenths of an eV or, in the widest, by over 2 eV, so levels may lie further from one edge or both than is given, and one just inside the true gap may be missed.", "The remaining notes are on the crystal's structure and ground state.", "Only estimates put some other structures of this formula higher, so one may still be lower. They rest partly on a stored DFT result in our DFT code's r²SCAN+rVV10, shifted by a fit to the scale of our DFT code's r²SCAN, and partly on a structure that a learned potential relaxed, and DFT didn't."], "on_the_method": {"known_error": "This sort of defect wasn't checked systematically, but donors' levels deeper than 0.1 eV were 0.3 eV from measured ones on average, and anion vacancies' 0.5 eV."}}, "run_times": {"this_property": ["Our DFT code, r²SCAN single point (7 atoms, 4×4×4 k-mesh): 7 s on 4 vCPUs (Intel Xeon 6975P-C).", "Our DFT code, HSE06 single point with band energies (7 atoms, 4×4×4 k-mesh, bands at 2 k-points): 39 s on 16 vCPUs (Intel Xeon).", "Our DFT code, r²SCAN single point with band energies (7 atoms, 128 k-points, bands at 4 k-points): 8 s on 4 vCPUs (Intel Xeon 6975P-C).", "Our DFT code, r²SCAN DFPT Γ-point phonons, permittivity and Born charges with their ground state (7 atoms, 5×5×5 k-mesh, further k-points of its own for the field's response): 28 s on 16 vCPUs (AMD EPYC).", "pydefect, finite-size charge corrections, 15 runs: 1 to 4 s each on 4 vCPUs, summing to 35 s.", "Its runs, timed or not, include those on the perfect crystal, and the semilocal search for the defect's structures."]}}